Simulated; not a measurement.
{"formula": "Cu3SnSeS3", "space_group": "Cm", "property": "Bader charges", "method": {"name": "r²SCAN, with Bader's analysis of the density", "program": "our DFT code", "known_error": "In our tests on over 100 crystals, our DFT code's and VASP's mean charges of an element differed by 0.01 e in the median, and by about 0.3 e at most, in perchlorates, where our DFT code's match a calculation with all the electrons."}, "notes": ["A Bader charge is not an oxidation state: in a salt it's usually smaller, and in an alloy it also counts how the atoms share the space.", "Our own script averages the atoms' charges, and gives any maximum of the density on a bond between two like atoms of a non-metal or metalloid to those atoms.", "Electrons between the atoms, as in an electride, count as an atom's unless the density has a maximum there.", "The values leave out spin–orbit coupling."], "structure": {"cell": {"a": 7.667, "b": 7.62, "c": 6.67, "beta": 125.04}, "sites": [["Cu", "2a", 0, 0, 0], ["Cu", "4b", -0.0004, 0.2628, 0.5228], ["Sn", "2a", 0.4893, 0, 0.0095], ["Se", "2a", 0.8959, 0, 0.279], ["S", "2a", 0.3612, 0, 0.2718], ["S", "4b", 0.3633, 0.262, 0.7484]], "relaxed_in": "r²SCAN", "starting_structure": "a calculated one from the Open Quantum Materials Database"}, "values": {"mean_charges_e": {"Cu": 0.55, "Sn": 1.43, "Se": -0.64, "S": -0.82}, "mean_basin_volumes_Å3": {"Cu": 13.8, "Sn": 19.3, "Se": 27.3, "S": 23.9}}, "ground_state": {"method": "r²SCAN", "program": "our DFT code", "energy_above_hull_meV_per_atom": 3, "magnetic_order": "none"}, "run_times": {"this_property": ["Our DFT code, r²SCAN single point with Bader charges (8 atoms, 600 k-points): 17 s on 16 vCPUs (AMD EPYC)."]}}